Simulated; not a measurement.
{"formula": "VPt4", "space_group": "I4/m", "property": "altermagnetism and spin splitting", "method": {"name": "r²SCAN", "program": "dft", "known_error": "Its classing of a given order agreed with a second analysis for all 137 antiferromagnets in our tests, so it is as sure as the calculated order and structure."}, "notes": ["The values leave out spin–orbit coupling.", "The remaining notes are on the crystal's structure and ground state.", "r²SCAN can give a metal moments that are too large, or that the real one lacks, and can choose the wrong order."], "caution": "The crystal's structure or ground state is in some doubt; see the notes after the results.", "values": {"is_altermagnet": false, "largest_spin_moment_within_a_sphere_μB": 1.02}, "structure": {"cell": {"a": 6.188, "c": 3.874}, "sites": [["V", "2a", 0, 0, 0], ["Pt", "8h", 0.2047, 0.3978, 0]], "relaxed_in": "r²SCAN", "starting_structure": "a calculated one from the Alexandria database"}, "ground_state": {"method": "r²SCAN", "program": "dft", "energy_above_hull_meV_per_atom": 51, "magnetic_order": "antiferromagnetic"}, "notes_on_the_results": {"notes": ["In the calculated order, spins are parallel out to 3.87 Å, and opposed in all of the V–V pairs at 4.79 Å and in none at 6.19 Å. The real crystal's pattern can be another.", "It isn't an altermagnet, since a translation takes one spin's atoms to the other's, which makes the two spins' bands the same at every k-point. None of the orders that were searched is one.", "The remaining notes are on the crystal's structure and ground state.", "A further run with spin–orbit coupling ended with markedly other moments than the ground state's, which may or may not be the coupling's doing."]}}